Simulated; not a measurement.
{"formula": "Mg5PdZn2", "space_group": "I4/mcm", "property": "Bader charges", "method": {"name": "r²SCAN, with Bader's analysis of the density", "program": "our DFT code", "known_error": "In our tests on over 100 crystals, our DFT code's and VASP's mean charges of an element differed by 0.01 e in the median, and by about 0.3 e at most, in perchlorates, where our DFT code's match a calculation with all the electrons."}, "notes": ["A Bader charge is not an oxidation state: in a salt it's usually smaller, and in an alloy it also counts how the atoms share the space.", "Our own script averages the atoms' charges, and gives any maximum of the density on a bond between two like atoms of a non-metal or metalloid to those atoms.", "Electrons between the atoms, as in an electride, count as an atom's unless the density has a maximum there."], "structure": {"cell": {"a": 6.949, "c": 12.323}, "sites": [["Mg", "4c", 0, 0, 0], ["Mg", "16l", 0.17, 0.67, 0.1529], ["Pd", "4a", 0, 0, 0.25], ["Zn", "8h", 0.3746, 0.8746, 0]], "relaxed_in": "r²SCAN", "starting_structure": "a calculated one from the Alexandria database"}, "values": {"mean_charges_e": {"Mg": 1.45, "Pd": -3.36, "Zn": -1.95}, "mean_basin_volumes_Å3": {"Mg": 7.6, "Pd": 46.5, "Zn": 32.1}}, "ground_state": {"method": "r²SCAN", "program": "our DFT code", "energy_above_hull_meV_per_atom": 67, "magnetic_order": "none"}, "run_times": {"this_property": ["Our DFT code, r²SCAN single point with Bader charges (16 atoms, 288 k-points): 28 s on 4 vCPUs (AMD EPYC)."]}}